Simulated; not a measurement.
{"formula": "Hf6PdBi2", "space_group": "P-62m", "property": "Bader charges", "method": {"name": "r²SCAN, with Bader's analysis of the density", "program": "our DFT code", "known_error": "In our tests on over 100 crystals, our DFT code's and VASP's mean charges of an element differed by 0.01 e in the median, and by about 0.3 e at most, in perchlorates, where our DFT code's match a calculation with all the electrons."}, "notes": ["Sites are numbered by element in the order of the structure's list, and are given only where an element's atoms differ by 0.05 e or more.", "A Bader charge is not an oxidation state: in a salt it's usually smaller, and in an alloy it also counts how the atoms share the space.", "Our own script averages the atoms' charges, and gives any maximum of the density on a bond between two like atoms of a non-metal or metalloid to those atoms.", "Electrons between the atoms, as in an electride, count as an atom's unless the density has a maximum there.", "The values leave out spin–orbit coupling."], "structure": {"cell": {"a": 7.865, "c": 3.681}, "sites": [["Hf", "3f", 0.3965, 0, 0], ["Hf", "3g", 0.7533, 0, 0.5], ["Pd", "1a", 0, 0, 0], ["Bi", "2d", "1/3", "2/3", 0.5]], "relaxed_in": "r²SCAN", "starting_structure": "a calculated one from the Open Quantum Materials Database"}, "values": {"mean_charges_e": {"Hf": 0.94, "Pd": -2.32, "Bi": -1.67}, "charges_of_unlike_sites_e": {"Hf1": 0.85, "Hf2": 1.03}, "mean_basin_volumes_Å3": {"Hf": 18.5, "Pd": 24.6, "Bi": 30.7}}, "ground_state": {"method": "r²SCAN", "program": "our DFT code", "energy_above_hull_meV_per_atom": 0, "magnetic_order": "none"}, "run_times": {"this_property": ["Our DFT code, r²SCAN single point with Bader charges (9 atoms, 686 k-points): 52 s on 4 vCPUs (AMD EPYC)."]}}